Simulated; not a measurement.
{"formula": "BiNiO(AsO4)", "space_group": "P-1", "property": "phonon spectrum", "method": {"name": "harmonic phonons by finite displacements in r²SCAN+U", "program": "The DFT code for the forces and phonopy 4.13 for the interpolation, with our own scripts for the force constants and sums", "known_error": "In our tests of r²SCAN on magnetic insulators, mostly with a U, the highest optical frequency at Γ, without any longitudinal shift, was typically 1% from the measured one and at worst 35% (17 crystals), and the entropy, which lacks the spins' part, up to 22% too low (4)."}, "notes": ["The force constants are from frozen waves at 8 distinct wavevectors, on a superlattice that is at least 10 Å across.", "The LO–TO splitting is from Born charges and ε∞ found by perturbation theory with PBEsol+U, on the crystal as relaxed in PBEsol+U, with a U of 6.2 eV on Ni, so the longitudinal modes and the highest frequency are less sure than the rest.", "The optical frequencies at Γ are without the shift of the longitudinal modes.", "The sums over the modes are given whether or not the crystal survives to each temperature, and leave out anharmonicity, thermal expansion and the spins' part.", "An instability between the calculated wavevectors could be missed, as could a weak one to a uniform strain.", "The Debye temperature is that of a Debye spectrum with the same mean frequency, and can lie far from the usual one, which rests on the sound waves.", "The dispersion's lines are in the reciprocal axes of the conventional cell, and run from Γ up to the wave that doubles the primitive cell. A point with * is interpolated, which is least sure for the lowest branches, and can make a real mode imaginary. At ζ = 0 the longitudinal modes have their shift for that direction.", "Wavevectors q are in the reciprocal axes of the conventional cell.", "The vibrations are calculated without spin–orbit coupling, which can shift them with such heavy atoms.", "The remaining notes are on the crystal's structure and ground state.", "In our tests on oxides of divalent Mn or Ni, the gap in r²SCAN with a U was mostly too narrow, by up to 1.8 eV.", "With spin–orbit coupling a gap in r²SCAN+U is usually too narrow, so it needn't be nearer the real one than the gap without.", "r²SCAN+U can choose the wrong magnetic order, or give one to a crystal that really has none."], "caution": "The crystal's structure or ground state is in some doubt; see the notes after the results.", "values": {"has_imaginary_modes": false, "highest_frequency_cm-1": 877, "optical_frequencies_at_gamma_cm-1": [66, 85, 101, 114, 119, 136, 136, 145, 162, 191, 193, 202, 216, 226, 226, 230, 240, 256, 257, 273, 296, 310, 337, 340, 341, 384, 388, 408, 419, 435, 435, 450, 461, 468, 489, 523, 589, 750, 766, 770, 788, 822, 826, 836, 841], "highest_longitudinal_frequency_at_gamma_cm-1": 877, "frequencies_at_zone_boundary_cm-1": {"q = (0, 1/2, 1/2)": [37, 63, 81, 86, 97, 103, 109, 120, 132, 141, 156, 169, 180, 186, 197, 210, 221, 228, 235, 238, 260, 264, 276, 285, 332, 332, 343, 347, 383, 387, 409, 423, 439, 445, 448, 463, 482, 487, 563, 585, 753, 765, 797, 813, 832, 836, 840, 852], "q = (0, 1/2, 0)": [45, 64, 64, 77, 84, 113, 118, 126, 135, 141, 150, 172, 181, 186, 191, 201, 221, 234, 238, 240, 253, 257, 258, 293, 330, 332, 350, 354, 371, 383, 423, 432, 435, 441, 449, 461, 475, 487, 584, 589, 750, 768, 790, 800, 822, 834, 838, 847], "q = (0, 0, 1/2)": [49, 53, 66, 86, 104, 105, 106, 119, 131, 137, 143, 154, 178, 198, 198, 220, 222, 227, 232, 244, 265, 268, 276, 286, 323, 328, 347, 364, 371, 376, 407, 426, 443, 448, 457, 475, 489, 498, 528, 589, 751, 755, 804, 806, 820, 836, 838, 877], "q = (1/2, 1/2, 0)": [51, 73, 74, 75, 104, 108, 124, 131, 135, 142, 155, 162, 166, 180, 203, 213, 224, 230, 236, 239, 245, 249, 266, 276, 328, 340, 343, 356, 380, 391, 422, 428, 434, 441, 460, 473, 497, 513, 547, 558, 751, 760, 771, 789, 824, 831, 857, 859], "q = (1/2, 0, 0)": [61, 64, 65, 72, 95, 108, 114, 116, 134, 144, 159, 164, 178, 185, 203, 205, 226, 230, 230, 236, 245, 257, 283, 285, 315, 335, 347, 351, 383, 392, 418, 423, 448, 449, 453, 472, 505, 518, 539, 555, 748, 758, 770, 788, 827, 828, 847, 873], "q = (1/2, 0, 1/2)": [61, 64, 81, 82, 99, 110, 114, 128, 131, 133, 143, 161, 170, 194, 201, 204, 226, 232, 242, 251, 252, 254, 265, 285, 326, 334, 346, 363, 366, 401, 413, 430, 435, 435, 463, 492, 507, 509, 540, 553, 747, 752, 798, 814, 816, 827, 844, 862], "q = (1/2, 1/2, 1/2)": [69, 74, 76, 79, 99, 111, 114, 131, 139, 142, 164, 166, 180, 189, 193, 199, 208, 232, 243, 247, 252, 259, 266, 277, 330, 330, 346, 367, 377, 385, 412, 428, 441, 441, 457, 484, 502, 515, 544, 555, 750, 757, 803, 805, 820, 823, 853, 856]}, "dispersion_cm-1": {"(ζ, 0, 0)": {"ζ = 0": [0, 0, 0, 66, 85, 106, 114, 122, 136, 145, 156, 162, 191, 193, 202, 217, 226, 228, 230, 242, 257, 261, 274, 295, 315, 337, 341, 352, 384, 393, 413, 419, 435, 450, 461, 464, 489, 515, 525, 589, 750, 767, 770, 791, 826, 832, 836, 871], "ζ = 1/4*": [33, 40, 64, 73, 91, 100, 115, 121, 137, 142, 157, 163, 177, 197, 204, 214, 220, 229, 233, 238, 251, 256, 276, 292, 315, 336, 341, 352, 385, 392, 416, 422, 443, 452, 454, 470, 492, 519, 526, 577, 748, 763, 770, 790, 827, 829, 842, 871], "ζ = 1/2": [61, 64, 65, 72, 95, 108, 114, 116, 134, 144, 159, 164, 178, 185, 203, 205, 226, 230, 230, 236, 245, 257, 283, 285, 315, 335, 347, 351, 383, 392, 418, 423, 448, 449, 453, 472, 505, 518, 539, 555, 748, 758, 770, 788, 827, 828, 847, 873]}, "(0, ζ, 0)": {"ζ = 0": [0, 0, 0, 66, 85, 114, 118, 119, 136, 138, 145, 162, 193, 193, 202, 223, 226, 227, 230, 240, 257, 257, 278, 295, 328, 337, 340, 341, 384, 389, 419, 425, 435, 437, 450, 461, 470, 489, 589, 591, 750, 770, 788, 795, 826, 831, 836, 846], "ζ = 1/4*": [30, 38, 59, 67, 82, 110, 118, 127, 133, 137, 157, 163, 183, 195, 199, 203, 226, 229, 236, 242, 256, 260, 265, 294, 328, 335, 345, 347, 379, 386, 420, 428, 434, 441, 450, 461, 470, 489, 587, 590, 750, 769, 789, 798, 824, 833, 837, 846], "ζ = 1/2": [45, 64, 64, 77, 84, 113, 118, 126, 135, 141, 150, 172, 181, 186, 191, 201, 221, 234, 238, 240, 253, 257, 258, 293, 330, 332, 350, 354, 371, 383, 423, 432, 435, 441, 449, 461, 475, 487, 584, 589, 750, 768, 790, 800, 822, 834, 838, 847]}, "(0, 0, ζ)": {"ζ = 0": [0, 0, 0, 66, 85, 103, 114, 129, 136, 144, 145, 162, 191, 193, 202, 216, 226, 230, 238, 247, 257, 260, 273, 295, 312, 337, 341, 342, 384, 388, 417, 435, 435, 450, 457, 461, 489, 499, 528, 589, 750, 766, 770, 816, 826, 836, 836, 871], "ζ = 1/4*": [26, 41, 57, 75, 90, 103, 114, 118, 135, 141, 146, 159, 181, 196, 203, 217, 226, 227, 231, 247, 263, 264, 279, 290, 313, 334, 344, 350, 378, 385, 412, 429, 440, 450, 455, 469, 488, 499, 529, 589, 750, 758, 786, 814, 823, 835, 837, 874], "ζ = 1/2": [49, 53, 66, 86, 104, 105, 106, 119, 131, 137, 143, 154, 178, 198, 198, 220, 222, 227, 232, 244, 265, 268, 276, 286, 323, 328, 347, 364, 371, 376, 407, 426, 443, 448, 457, 475, 489, 498, 528, 589, 751, 755, 804, 806, 820, 836, 838, 877]}}, "density_of_states": {"bin_width_cm-1": 50, "percent_of_modes": [1, 9, 11, 9, 12, 8, 6, 6, 8, 7, 2, 3, 0, 0, 1, 5, 8, 2]}, "mean_frequency_cm-1": 363, "mean_frequency_by_element_cm-1": {"Bi": 110, "Ni": 216, "As": 329, "O": 449}, "debye_temperature_of_the_mean_frequency_K": 696, "widest_gap_cm-1": 156, "branch_groups": [{"branches": 24, "range_cm-1": [0, 296], "kinetic_energy_percent": {"O": 37, "Bi": 24, "Ni": 23, "As": 16}}, {"branches": 6, "range_cm-1": [310, 401], "kinetic_energy_percent": {"O": 87}}, {"branches": 10, "range_cm-1": [407, 591], "kinetic_energy_percent": {"O": 90}}, {"branches": 8, "range_cm-1": [747, 877], "kinetic_energy_percent": {"O": 86, "As": 14}}], "zero_point_energy_meV_per_atom": 67.5, "vibrational_free_energy_meV_per_atom": {"50 K": 67, "100 K": 65, "200 K": 55, "298 K": 37, "600 K": -54, "1000 K": -229}, "vibrational_entropy_J_per_K_mol_atoms": {"50 K": 1.8, "100 K": 5.8, "200 K": 14.1, "298 K": 20.9, "600 K": 35.8, "1000 K": 47.8}, "isochoric_heat_capacity_J_per_K_mol_atoms": {"50 K": 3.5, "100 K": 8.6, "200 K": 15.3, "298 K": 18.9, "600 K": 22.9, "1000 K": 24.2}, "isochoric_specific_heat_at_298_K_J_per_g_K": 0.358, "mean_on_site_force_constant_N_per_m": {"Bi": 226, "Ni": 185, "As": 756, "O": 240}, "rms_displacement_along_one_axis_at_298_K_Å": {"Bi": 0.081, "Ni": 0.077, "As": 0.071, "O": 0.093}, "rms_displacement_along_one_axis_at_0_K_Å": {"Bi": 0.031, "Ni": 0.04, "As": 0.035, "O": 0.058}, "rms_displacement_by_axis_at_298_K_Å": {"Bi": {"a": 0.08, "b": 0.068, "c": 0.085}, "Ni": {"a": 0.073, "b": 0.081, "c": 0.078}, "As": {"a": 0.075, "b": 0.072, "c": 0.067}, "O": {"a": 0.092, "b": 0.097, "c": 0.091}}}, "structure": {"cell": {"a": 5.248, "b": 6.73, "c": 6.843, "alpha": 111.32, "beta": 107.17, "gamma": 95.77}, "sites": [["Bi", "2i", 0.0949, 0.2656, 0.0346], ["Ni", "2i", 0.3323, 0.8647, 0.7379], ["As", "2i", 0.3419, 0.3126, 0.6108], ["O", "2i", 0.0825, 0.2754, 0.3745], ["O", "2i", 0.2326, 0.1516, 0.7256], ["O", "2i", 0.2691, -0.0013, 0.0474], ["O", "2i", 0.3676, 0.7385, 0.4299], ["O", "2i", 0.416, 0.5817, 0.7966]], "relaxed_in": "r²SCAN+U (U = 2.4 eV on Ni)", "starting_structure": "a measured one from the Crystallography Open Database"}, "ground_state": {"method": "r²SCAN+U", "program": "dft", "energy_above_hull_meV_per_atom": 0, "magnetic_order": "antiferromagnetic"}, "notes_on_the_results": {"notes": ["The zone's boundary is listed only where a wave doubles the cell. The softest mode there has 67% of its kinetic energy on Bi, 12% on O, 11% on As and 10% on Ni. Bi moves furthest.", "The forces are those of its calculated antiferromagnetic order at 0 K.", "The remaining notes are on the crystal's structure and ground state.", "The ground state's band edges weren't searched for again with spin–orbit coupling, so its gap with that may be too wide."]}, "run_times": {"this_property": ["r²SCAN+U single point, 217 runs (spin-polarised): from 31 s (32 atoms, 32 k-points) to 3.1 min (64 atoms, 16 k-points) on 16 vCPUs (AMD EPYC), summing to 5.6 h.", "PBEsol+U single point, 2 runs (32 atoms, spin-polarised): 13 s (36 k-points) and 35 s (120 k-points) on 16 vCPUs (AMD EPYC).", "PBEsol+U relaxation (32 atoms, 36 k-points, spin-polarised, 6 steps): 25 s on 16 vCPUs (AMD EPYC).", "PBEsol+U single point with band energies, 3 runs (32 atoms, 120 k-points, spin-polarised): from 34 s (bands at 30 k-points) to 66 s (bands at 82 k-points) on 16 vCPUs (AMD EPYC), summing to 2.6 min.", "PBEsol+U DFPT permittivity and Born charges with their ground state (32 atoms, 36 k-points, 144-point k-mesh for the field's response in a reduced basis, spin-polarised): 10 min on 32 vCPUs (AMD EPYC).", "phonopy, phonon spectrum and thermal properties from given force constants (16 atoms): 11 s on 4 vCPUs (Intel Xeon).", "phonopy, phonon density of states from given force constants (16 atoms): 5 s on 4 vCPUs (Intel Xeon).", "phonopy, phonon dispersion from given force constants (16 atoms): 2 s on 4 vCPUs (Intel Xeon).", "Together these used 96 vCPU-hours."]}}